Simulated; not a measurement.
{"formula": "NbPd4", "space_group": "I4/m", "property": "phonon-limited electrical resistivity", "method": {"name": "Harmonic phonons and their coupling to the electrons by linear response in r²SCAN, without spin–orbit coupling, and then the Boltzmann equation, whose result our own script scales to the converged plasma energy", "program": "dft", "known_error": "In our tests it gave 0.35 to 1.6 times the measured resistivities of 37 compounds, and typically 0.85 times."}, "notes": ["Its metals are perfectly ordered here, and a real alloy of them may not be. The resistivity is the ordered model's. Scattering by disorder is left out, and can far outweigh the phonons', so the disordered alloy's may be many times higher.", "The mesh of phonons stands for a supercell 12 Å wide. The electrons' smearing of 0.4 eV, with which the phonons were calculated, can hide a weak charge-density wave. For the sums over the Fermi surface, the phonons and their coupling were interpolated onto a much denser mesh.", "The resistivity that is given without an axis is the inverse of the conductivity's mean over directions, the mean free path is a mean too, and the plasma energy a root mean square.", "In our tests on 20 superconductors, λ in r²SCAN was typically 1.5 times the value inferred from experiment."], "caution": "Some of these results are doubtful; see the notes after them.", "values": {"resistivity_300K_microohm_cm": 25, "resistivity_by_axis_300K_microohm_cm": {"a": 25, "c": 25}, "resistivity_rise_300K_percent_per_K": 0.36, "resistivity_77K_microohm_cm": 4.0, "resistivity_of_8nm_wire_along_best_of_three_axes_300K_microohm_cm": 39, "current_weighted_mean_free_path_300K_nm": 6.1, "drude_lifetime_300K_fs": 14, "electronic_thermal_conductivity_by_wiedemann_franz_300K_W_per_m_K": 30, "plasma_energy_eV": 3.8, "plasma_energy_by_axis_eV": {"a": 3.8, "c": 3.8}, "root_mean_square_fermi_speed_1e6_m_per_s": 0.37, "states_of_both_spins_at_fermi_level_per_eV_per_atom": 0.62, "electron_phonon_coupling_lambda": 0.29, "transport_electron_phonon_coupling": 0.29, "phonon_energy_below_which_half_of_the_transport_coupling_lies_meV": 17, "phonon_energy_below_which_half_of_the_resistivity_at_77K_lies_meV": 15}, "structure": {"cell": {"a": 6.294, "c": 3.849}, "sites": [["Nb", "2a", 0, 0, 0], ["Pd", "8h", 0.2035, 0.3999, 0]], "relaxed_in": "r²SCAN", "starting_structure": "a calculated one from the Alexandria database"}, "ground_state": {"method": "r²SCAN", "program": "dft", "energy_above_hull_meV_per_atom": 25, "magnetic_order": "none"}, "notes_on_the_results": {"notes": ["The density of states is averaged over much less than 0.1 eV, and a mean over that range differs from it.", "In μΩ cm, the resistivity is 1207 times the transport coupling, λ_tr, over the square of the plasma energy in eV, times 0.96 for how fully 300 K excites the phonons, and times 1.04 for the rest: the current favours the states that scatter least, and the bands change within kT of the Fermi level. The rise with temperature and the value at 77 K are by Ziman's formula, which at 77 K lay 10 to 80% above the full Boltzmann equation in our tests.", "The wire is a square one along c, the best of three directions at right angles, whose walls scatter every electron diffusely. Wires in other directions may differ: in our two tests on cubic metals, they gave up to 7% more in NiAl, and about twice as much in ReO₃.", "The mean free path isn't scaled to the converged plasma energy, and its convergence with the mesh for the Fermi surface wasn't checked. With an eighth of the points on the mesh for the Fermi surface, the resistivity comes out within 1%, and the wire's differs by under 1%. The full mesh's density of states is within 3% of the converged one. The phonons' own mesh wasn't refined. The phonons were calculated directly at none of the wavevectors that would double the primitive cell, so an instability there could be missed."]}, "run_times": {"this_property": ["r²SCAN single point, 2 runs (5 atoms): 5 s (108 k-points) and 21 s (1,215 k-points) on 4 vCPUs (Intel Xeon).", "r²SCAN relaxation (5 atoms, 500 k-points, 2 steps): 9 s on 4 vCPUs (Intel Xeon).", "r²SCAN DFPT electron–phonon coupling with its ground state, Boltzmann resistivity and Eliashberg equations (5 atoms, 9×9×9 k-mesh, 3×3×3 q-mesh, 22×22×22 fine k- and q-mesh): 41 min on 60 vCPUs (Intel Xeon).", "Together these used 41 vCPU-hours."]}}